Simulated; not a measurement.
{"formula": "RbUTiO5", "space_group": "C2/c", "property": "refractive index and optical absorption", "method": {"name": "r²SCAN+U by independent particles, moved to HSE06's gap, without excitons, local fields, phonons or spin–orbit coupling", "program": "dft", "known_error": "We have no test on magnets, and in our tests on 54 other crystals with direct gaps over 1.2 eV, it missed the refractive index measured below the gap by 3% on average."}, "notes": ["In a magnet one shift for all transitions is crude, and those within an ion's own shell, which colour many such crystals, are missing. With uranium, spin–orbit coupling could lower the edge by anything from almost nothing to about 1.2 eV, and no value from this spectrum is corrected for that. If p, d or f levels of uranium form a band edge, spin–orbit coupling mixes them, which can brighten a weak or forbidden transition, though not one that parity forbids. r²SCAN+U misplaces the f levels of uranium, so the transitions from or to them are unreliable.", "Spin–orbit coupling, which is left out, splits a partly filled f shell, and may change the gap and this spectrum markedly.", "The onsets share the error of HSE06's gap. We have no test on such magnets, and in our tests on four magnetic dioxides of actinides HSE06 missed the measured gap by 0.3 eV on average.", "The remaining notes are on the crystal's structure and ground state.", "The ground state's moments on uranium are the spins alone, without the orbital moments that spin–orbit coupling brings. The real moments on uranium, and their order, may be quite different, or they may vanish.", "In our tests on UO₂, CeO₂ and CeF₃, the gap in r²SCAN+U was about 1 to 3 eV too narrow (against the measured gaps in Chen and Kaltsoyannis, J. Phys. Chem. C 126, 11426, 2022; Lukens et al., Chemical Science, 2023; and Itoh et al., Journal of Luminescence, 2009).", "With spin–orbit coupling a gap in r²SCAN+U is usually too narrow, so it needn't be nearer the real one than the gap without.", "r²SCAN+U can choose the wrong magnetic order, or give one to a crystal that really has none."], "structure": {"cell": {"a": 7.541, "b": 9.97, "c": 8.034, "beta": 115.4}, "sites": [["Rb", "4e", 0, 0.3332, 0.25], ["U", "4a", 0, 0, 0], ["Ti", "4e", 0, 0.6904, 0.25], ["O", "4e", 0, 0.06, 0.25], ["O", "8f", 0.0834, 0.2014, 0.6117], ["O", "8f", 0.1979, 0.4213, 0.8946]], "relaxed_in": "r²SCAN+U (U = 1 eV on uranium and 1.4 eV on Ti)", "starting_structure": "a calculated one from the Alexandria database"}, "values": {"refractive_index_at_long_wavelengths": 1.92, "electronic_permittivity": 3.67, "refractive_index_at_589_nm": 1.96, "refractive_index_at_589_nm_by_polarisation": {"at 8° from a": 1.92, "along b": 1.98, "nearly perpendicular to the ab plane": 1.98}, "birefringence_at_long_wavelengths": 0.06, "birefringence_at_589_nm": 0.065, "abbe_number": 29, "onset_of_direct_absorption_at_1_per_μm_eV": 5.09, "onset_above_band_gap_eV": 1.27, "onset_of_direct_absorption_at_10_per_μm_eV": 5.25, "direct_absorption_at_589_nm_per_μm": 0, "efficiency_of_an_ideal_solar_cell_0.5_μm_thick_by_direct_absorption_percent": 0.0}, "ground_state": {"method": "r²SCAN+U", "program": "dft", "energy_above_hull_meV_per_atom": 41, "magnetic_order": "antiferromagnetic"}, "notes_on_the_results": {"notes": ["Every transition is moved up by 1.33 eV, which makes the least direct gap 3.82 eV, as in HSE06. That is also its band gap.", "The transition across r²SCAN+U's least direct gap, at Γ, is forbidden or nearly so: its Kane energy 2|p|²/m is under 0.01 eV. The first transition at that point whose mean Kane energy is 1 eV or more lies 2.84 eV higher.", "Direct absorption that is under 1 per μm, but can still matter in a thick piece, begins at the least direct gap of 3.82 eV.", "The polarisations' onsets lie close together: their spread, from where one reaches 1 per μm to where all do, is 0.01 eV.", "Up to 11 eV, the mean ε₂, smoothed by 0.1 eV, has peaks of 4.1 at 5.6 eV and 5.8 at 8.3 eV."]}, "run_times": {"this_property": ["HSE06 single point with band energies, 2 runs (16 atoms, 30 k-points, spin-polarised): 3.9 min (bands at 4 k-points) and 4.5 min (bands at 6 k-points) on 16 vCPUs (AMD EPYC).", "PBEsol+U single point, 2 runs (16 atoms, 12 k-points, spin-polarised): 15 to 18 s each on 4 vCPUs (Intel Xeon).", "PBEsol+U search for the lowest filling of the orbitals (16 atoms, 12 k-points, spin-polarised, light settings): 29 s on 4 vCPUs (Intel Xeon).", "r²SCAN+U single point with independent-particle optics, 2 runs (16 atoms, 160 k-points, spin-polarised): 1.7 min (1 k-point for the optics, 59 empty bands) and 19 min (90 empty bands, k·p interpolation between the k-points) on 16 vCPUs.", "Together these used 7.7 vCPU-hours."]}}